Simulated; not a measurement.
{"material": "amorphous SiO₂/largely crystalline HfO₂ with an oxide layer of 75% U and 25% Be", "family": "dipole layers between amorphous silica and largely crystalline hafnia", "design": {"dopant": "Be", "codopant": "U", "share": 75}, "added_cations_1e14_per_cm2": {"Be": 1.81, "U": 5.44}, "method": "Learned potentials made this structure. NEP89 quenched the two films, and PET-MAD relaxed them, and then, with every mass set to 25 u, melted the middle of the stack at 5000 K, held it at 3200 K for 4.5 ps, cooled it to 1400 K in 9 ps and then to 100 K, and relaxed it. r²SCAN at 500 eV (PAW, Γ point, dipole correction) then relaxed it for up to 12 steps, towards 0.12 eV/Å. Atoms tagged 0 stayed where the potentials put them, and those tagged 2 moved as one body. The undoped stacks' and crystalline oxides' values were calculated beforehand in the DFT code, with the same PAW files. A threshold shift is the vacuum step of a blank, which is the same stack with a layer of HfO₂, less this stack's.", "check_against_measurements": "This method missed its check: for six elements, differences between mean shifts were 0.32 V off, where 0.25 was allowed and predicting no change gives 0.44. That supports a large change's direction, and not its size. The other quantities are unchecked. No measured shift was compared for Be. No measured shift was compared for U.", "limits": "There is no silicon channel, gate metal or fixed charge, and the layer was put at the interface by hand. The potentials have no explicit long-range electrostatics. PET-MAD's energies favour large dipoles more than r²SCAN's do, so it probably exaggerates differences between layers. The slab's free faces can set its gap. The melt's height is fixed by an assumed volume for each oxide, which the added thickness mostly repeats.", "note": "This is one small glass. Its step scatters from glass to glass by 0.6 to 1.2 V, depending on the layer, so only the mean of many is a prediction. A state's shares are as the DFT code divides it among the atoms, and another division would give other shares.", "zero_of_the_shifts": "The blank only adds HfO₂ to HfO₂, which should shift nothing, yet its vacuum step lies 0.26 ± 0.05 V from that of the stack with no layer, for an unknown cause. So the zero of these shifts is unsure by about that much, and those from the blank were mostly more negative than the measured ones. This layer's mean shift is negative from the blank and positive from the stack with no layer, so the calculation doesn't show which way it moves a threshold.", "threshold_shift_of_all_cells_V": {"mean": -0.044, "standard_error": 0.062, "cells": 123, "mean_from_the_stack_with_no_layer": 0.228}, "r2SCAN": {"vacuum_step_hafnia_less_silica_eV": -1.971, "slab_gap_eV": 1.476, "highest_filled_state_shares": {"Si": 0.03, "O": 0.9, "Hf": 0.0, "U": 0.05, "Be": 0.02}, "lowest_empty_state_shares": {"Si": 0.0, "O": 0.11, "Hf": 0.01, "U": 0.88, "Be": 0.0}, "threshold_shift_V": 0.553, "largest_force_left_eV_per_angstrom": 0.095, "dopants": {"Be": {"effective_coordination_number": 3.54, "oxygen_bond_angstrom": 1.605, "share_of_its_oxygens_on_Si": 0.83, "share_of_its_oxygens_on_Hf": 0.0}, "U": {"effective_coordination_number": 4.61, "oxygen_bond_angstrom": 2.005, "share_of_its_oxygens_on_Si": 0.31, "share_of_its_oxygens_on_Hf": 0.45}}, "Si_O_Si_bridges": 41, "oxygens_on_one_Si": 14, "O_O_bonds": 0}, "structure_from_the_learned_potentials": {"cell_angstrom": [10.5, 10.5, 30.0], "elements": "Si O O Si Si Si Si O O Si Si O Si O O O O O O Si O O Si O O O O Si O Si O Si O O O O O O Si O O O Si O Si O Si Si O Si O Si Si O O Si O O O O O O O Si O Si O O O O O O O O O Hf Hf Hf O O O Hf O Hf O Hf O Hf Hf Hf O O O Hf O O Hf Hf O O Hf Hf O O O Hf O O Hf O O Hf O O O O O Hf Hf O O Hf O O Hf O O Hf Hf O O O O O O O O O O O Hf O O O O O O O U O O O O O U Be O O U U O Be O O O O O O O O U U", "tags": "0001100000110101011101100110010111110111010011111000110111100100101010101212122222122221221121121121212111221112112121221122122221112112112111221111111111111111111111111111", "positions_angstrom": [[0.76, 0.581, 5.973], [4.452, 4.374, 8.139], [8.65, 3.185, 6.862], [0.094, 4.981, 15.639], [9.838, 3.613, 10.458], [4.683, 7.5, 6.672], [5.706, 1.906, 6.065], [0.191, 9.733, 6.679], [2.17, 0.05, 5.32], [8.631, 1.666, 6.273], [5.934, 0.056, 13.831], [6.998, 7.346, 9.317], [9.533, 9.768, 7.822], [8.964, 1.213, 16.23], [4.379, 6.017, 6.059], [4.788, 6.949, 14.915], [1.183, 1.844, 6.898], [3.97, 1.394, 9.792], [2.377, 1.494, 20.692], [8.226, 10.014, 11.986], [5.341, 3.475, 5.8], [5.721, 9.919, 9.078], [8.863, 4.693, 13.149], [3.704, 10.429, 7.575], [3.813, 7.754, 8.028], [0.585, 3.616, 16.372], [9.767, 2.073, 10.034], [9.352, 4.511, 7.465], [2.787, 3.875, 6.162], [1.274, 7.632, 15.327], [4.206, 8.718, 5.682], [8.949, 7.546, 13.828], [10.25, 10.047, 9.255], [9.068, 6.26, 12.836], [6.954, 0.351, 12.565], [3.364, 9.701, 11.1], [7.197, 1.58, 5.522], [5.65, 8.341, 11.212], [5.055, 6.833, 11.63], [2.516, 8.274, 14.638], [8.646, 0.603, 7.515], [3.228, 3.996, 11.047], [1.56, 3.396, 7.109], [2.054, 3.38, 8.654], [3.89, 6.094, 8.856], [2.122, 3.356, 18.997], [2.118, 4.332, 9.946], [3.057, 0.735, 10.993], [2.357, 5.815, 9.274], [7.62, 7.162, 7.821], [9.89, 1.242, 5.279], [4.726, 0.668, 8.605], [6.533, 8.816, 9.924], [1.352, 5.96, 15.355], [8.622, 8.436, 7.818], [10.44, 0.653, 10.429], [8.447, 8.759, 12.946], [6.078, 6.05, 12.574], [10.139, 3.31, 19.157], [9.582, 4.357, 9.062], [0.354, 4.46, 6.83], [1.489, 0.968, 10.658], [4.675, 0.869, 5.345], [4.265, 4.461, 6.514], [9.657, 0.238, 11.799], [3.661, 10.243, 5.95], [4.766, 6.147, 10.195], [8.454, 5.859, 7.237], [0.778, 4.249, 10.874], [5.608, 1.663, 7.682], [8.895, 3.873, 11.76], [6.298, 7.531, 6.934], [10.138, 5.086, 21.049], [6.575, 1.55, 24.718], [1.054, 1.284, 17.272], [5.136, 1.549, 23.193], [3.512, 3.265, 20.545], [10.392, 5.044, 23.188], [6.249, 10.298, 22.906], [9.019, 5.043, 24.657], [3.723, 6.804, 22.713], [10.387, 1.548, 23.19], [7.496, 10.38, 19.021], [5.134, 8.55, 23.198], [3.721, 10.302, 22.71], [7.722, 10.297, 24.29], [8.981, 3.289, 22.705], [0.938, 4.982, 19.455], [7.725, 6.797, 24.291], [7.725, 3.294, 24.288], [4.85, 3.263, 18.987], [1.167, 8.171, 16.903], [3.763, 8.554, 24.67], [8.08, 6.976, 16.988], [6.927, 9.963, 14.984], [8.975, 6.799, 22.706], [3.485, 10.233, 20.585], [6.179, 1.594, 19.391], [1.323, 8.549, 24.718], [4.953, 6.809, 19.142], [2.472, 6.799, 24.295], [6.104, 8.551, 19.354], [6.258, 3.297, 22.897], [2.354, 5.02, 20.895], [4.833, 8.515, 21.077], [0.898, 1.614, 19.272], [1.008, 3.296, 22.897], [6.58, 5.045, 24.718], [8.715, 3.3, 20.586], [4.955, 10.278, 19.22], [0.572, 0.234, 14.565], [2.474, 3.297, 24.292], [2.141, 6.644, 18.963], [7.486, 6.723, 18.947], [1.001, 6.799, 22.904], [4.901, 4.988, 20.977], [0.999, 10.3, 22.904], [8.778, 6.826, 20.614], [2.47, 10.3, 24.294], [9.015, 8.549, 24.661], [7.499, 4.365, 14.02], [6.172, 5.023, 19.31], [3.765, 1.549, 24.667], [3.73, 3.295, 22.709], [3.509, 6.766, 20.575], [6.25, 6.8, 22.907], [1.328, 5.046, 24.718], [10.386, 8.55, 23.19], [5.141, 5.046, 23.194], [5.03, 3.732, 16.008], [7.594, 8.54, 20.749], [10.123, 8.541, 21.011], [8.971, 10.3, 22.704], [6.276, 1.331, 17.28], [4.876, 1.601, 21.042], [6.575, 8.548, 24.721], [2.169, 10.142, 18.927], [7.341, 3.329, 19.054], [1.322, 1.552, 24.719], [4.788, 9.448, 13.492], [8.828, 10.301, 20.615], [3.723, 0.421, 16.561], [3.768, 5.048, 24.663], [9.015, 1.544, 24.663], [7.59, 5.093, 20.809], [4.242, 4.359, 13.569], [6.56, 8.624, 17.33], [9.511, 5.673, 16.578], [4.418, 2.024, 16.26], [2.655, 2.547, 15.072], [7.785, 7.129, 14.914], [9.076, 8.761, 17.015], [10.143, 1.523, 21.03], [1.061, 2.561, 13.103], [6.016, 5.576, 14.676], [4.256, 8.99, 12.046], [10.334, 7.871, 14.571], [10.135, 6.776, 19.053], [7.748, 10.3, 16.822], [0.571, 1.796, 15.434], [10.032, 4.334, 14.231], [3.874, 8.061, 14.013], [7.626, 1.547, 20.851], [3.81, 7.426, 12.467], [6.538, 5.637, 16.734], [7.847, 9.536, 10.488], [10.168, 10.31, 19.082], [2.334, 8.471, 20.701], [5.348, 1.432, 14.422], [3.465, 1.569, 12.313], [2.735, 3.378, 13.055], [0.959, 8.509, 18.913]]}, "structure_after_r2SCAN": {"cell_angstrom": [10.5, 10.5, 30.0], "elements": "Si O O Si Si Si Si O O Si Si O Si O O O O O O Si O O Si O O O O Si O Si O Si O O O O O O Si O O O Si O Si O Si Si O Si O Si Si O O Si O O O O O O O Si O Si O O O O O O O O O Hf Hf Hf O O O Hf O Hf O Hf O Hf Hf Hf O O O Hf O O Hf Hf O O Hf Hf O O O Hf O O Hf O O Hf O O O O O Hf Hf O O Hf O O Hf O O Hf Hf O O O O O O O O O O O Hf O O O O O O O U O O O O O U Be O O U U O Be O O O O O O O O U U", "tags": "0001100000110101011101100110010111110111010011111000110111100100101010101212122222122221221121121121212111221112112121221122122221112112112111221111111111111111111111111111", "positions_angstrom": [[0.76, 0.581, 5.973], [4.452, 4.374, 8.139], [8.65, 3.185, 6.862], [0.218, 4.7, 15.642], [9.882, 3.55, 10.409], [4.683, 7.5, 6.672], [5.706, 1.906, 6.065], [0.191, 9.733, 6.679], [2.17, 0.05, 5.32], [8.631, 1.666, 6.273], [5.999, -0.184, 13.944], [6.997, 7.342, 9.312], [9.533, 9.768, 7.822], [9.236, 0.85, 16.107], [4.379, 6.017, 6.059], [4.924, 6.748, 14.914], [1.183, 1.844, 6.898], [3.957, 1.332, 9.817], [2.768, 1.049, 20.714], [8.304, 9.896, 12.035], [5.341, 3.475, 5.8], [5.735, 9.926, 9.113], [8.974, 4.533, 13.103], [3.704, 10.429, 7.575], [3.813, 7.754, 8.028], [0.665, 3.318, 16.361], [9.863, 2.021, 9.948], [9.352, 4.511, 7.465], [2.787, 3.875, 6.162], [1.404, 7.323, 15.385], [4.206, 8.718, 5.682], [9.107, 7.35, 13.788], [10.252, 10.0, 9.264], [9.177, 6.096, 12.754], [7.028, 0.146, 12.706], [3.396, 9.598, 11.152], [7.197, 1.58, 5.522], [5.673, 8.274, 11.231], [5.126, 6.74, 11.604], [2.64, 7.999, 14.727], [8.646, 0.603, 7.515], [3.235, 3.893, 11.11], [1.56, 3.396, 7.109], [2.054, 3.38, 8.654], [3.917, 6.052, 8.852], [2.53, 2.923, 19.025], [2.153, 4.28, 9.984], [3.087, 0.627, 11.017], [2.412, 5.781, 9.361], [7.62, 7.162, 7.821], [9.89, 1.242, 5.279], [4.726, 0.668, 8.605], [6.537, 8.801, 9.939], [1.514, 5.65, 15.392], [8.622, 8.436, 7.818], [10.468, 0.602, 10.43], [8.688, 8.639, 12.964], [6.172, 5.961, 12.546], [10.542, 2.868, 19.224], [9.582, 4.357, 9.062], [0.354, 4.46, 6.83], [1.516, 0.866, 10.724], [4.675, 0.869, 5.345], [4.265, 4.461, 6.514], [9.662, 0.24, 11.806], [3.661, 10.243, 5.95], [4.839, 6.076, 10.169], [8.454, 5.859, 7.237], [0.796, 4.189, 10.879], [5.608, 1.663, 7.682], [8.94, 3.715, 11.724], [6.298, 7.531, 6.934], [10.53, 4.63, 21.102], [6.967, 1.094, 24.783], [1.371, 0.969, 17.291], [5.529, 1.092, 23.257], [3.894, 2.818, 20.603], [10.785, 4.588, 23.253], [6.641, 9.841, 22.97], [9.412, 4.586, 24.721], [4.116, 6.348, 22.778], [10.779, 1.092, 23.254], [7.889, 9.981, 19.057], [5.527, 8.094, 23.263], [4.114, 9.846, 22.774], [8.114, 9.841, 24.355], [9.374, 2.832, 22.77], [1.336, 4.542, 19.504], [8.117, 6.34, 24.355], [8.118, 2.837, 24.353], [5.232, 2.828, 19.043], [1.308, 7.795, 16.989], [4.156, 8.098, 24.735], [8.204, 6.685, 16.928], [6.958, 9.612, 15.064], [9.367, 6.342, 22.77], [3.881, 9.808, 20.655], [6.57, 1.16, 19.487], [1.715, 8.093, 24.782], [5.354, 6.35, 19.234], [2.864, 6.342, 24.359], [6.483, 8.11, 19.437], [6.65, 2.84, 22.962], [2.74, 4.573, 20.947], [5.212, 8.061, 21.139], [1.287, 1.167, 19.28], [1.401, 2.84, 22.962], [6.973, 4.588, 24.783], [9.127, 2.853, 20.656], [5.355, 9.85, 19.319], [0.973, -0.094, 14.624], [2.866, 2.84, 24.356], [2.563, 6.225, 19.018], [7.88, 6.288, 18.96], [1.394, 6.342, 22.969], [5.29, 4.534, 21.054], [1.392, 9.843, 22.968], [9.172, 6.38, 20.661], [2.862, 9.843, 24.359], [9.408, 8.092, 24.725], [7.604, 4.163, 13.951], [6.571, 4.586, 19.427], [4.157, 1.093, 24.731], [4.123, 2.839, 22.774], [3.91, 6.31, 20.651], [6.642, 6.343, 22.971], [1.721, 4.59, 24.782], [10.778, 8.093, 23.255], [5.534, 4.59, 23.258], [5.151, 3.538, 16.057], [7.995, 8.101, 20.799], [10.519, 8.09, 21.064], [9.364, 9.843, 22.768], [6.598, 1.01, 17.349], [5.258, 1.166, 21.114], [6.968, 8.091, 24.785], [2.578, 9.676, 18.971], [7.735, 2.894, 19.151], [1.715, 1.096, 24.784], [4.813, 9.275, 13.549], [9.222, 9.867, 20.665], [4.021, 0.214, 16.779], [4.161, 4.591, 24.727], [9.408, 1.087, 24.728], [7.984, 4.669, 20.888], [4.426, 4.134, 13.578], [6.778, 8.24, 17.416], [9.679, 5.424, 16.601], [4.597, 1.842, 16.421], [2.832, 2.288, 15.11], [7.924, 6.889, 14.845], [9.216, 8.503, 16.812], [10.534, 1.065, 21.068], [1.173, 2.393, 13.195], [6.131, 5.371, 14.602], [4.285, 8.867, 12.082], [10.488, 7.562, 14.588], [10.567, 6.337, 19.142], [7.929, 9.997, 16.826], [0.759, 1.47, 15.443], [10.126, 4.19, 14.203], [3.968, 7.852, 14.031], [8.015, 1.098, 20.936], [3.876, 7.27, 12.476], [6.72, 5.376, 16.61], [7.865, 9.462, 10.546], [10.572, 9.826, 19.128], [2.718, 8.032, 20.783], [5.47, 1.194, 14.599], [3.538, 1.457, 12.345], [2.846, 3.225, 13.122], [1.367, 8.059, 19.036]]}, "run_times": ["melt and quench of 2 cells with the learned potential PET-MAD, 64 runs (172 atoms): 2,895 to 4,950 s each on 4 vCPUs (AMD EPYC, Intel Xeon).", "r²SCAN relaxation, 128 runs (172 atoms): 465 to 4,455 s each on 16 vCPUs (AMD EPYC, Intel Xeon).", "HSE06 single point, 4 runs (172 atoms): 569 to 924 s each on 16 vCPUs (AMD EPYC)."]}